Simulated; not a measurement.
{"what": "Decomposition of HfCl3 in the gas", "formula": "HfCl3", "about": "The first step by which one uncharged molecule falls into two, in the gas, which competes with atomic layer deposition. Routes of several steps, chains of radicals, reactions between molecules and those on surfaces weren't searched, and any of them can be far faster. The molecule is a precursor, a co-reactant or a possible by-product of a cycle that deposits a conductor, and may never have been made. Formulas show which atoms are joined, and no multiple bonds.", "method": {"program": "The DFT code, in Gaussian basis sets, with all electrons and scalar relativity (X2C), but for the values that are marked as in plane waves.", "search": "The learned potential OrbMol-v2 searched each species' shapes, conformers and spins. It also ranked the breaking of every bond outside a ring, and the usual eliminations, in which an atom or group moves through a ring of up to six to another that then leaves. It sought the saddles of up to six with low products. DFT followed the loss of each ligand from a metal, and what the potential found likeliest of the rest. Retro-ene steps, those that break two bonds of a ring, and most within one alkyl group weren't searched.", "structures": "The lowest few forms of each low spin, and the saddles, were relaxed in PBE0-D3(BJ), which also gave the harmonic vibrations. That used x2c-TZVPPall on C and H, and the energies' basis on other atoms.", "energies": "Single points on those structures, each with a search for lower electronic states, in x2c-TZVPPall (quadruple zeta from K on) with added diffuse functions, and with no counterpoise correction. Open shells are unrestricted, and so is a singlet where that lowers it. Each species has the spin that is lowest in ωB97M-V, which is the main method, and a saddle has the molecule's. ωB97M(2) is a double hybrid, which can fail badly for a partly filled d shell.", "CCSD(T)": "On restricted Hartree–Fock orbitals, in x2c-TZVPPall, plus MP2's change on going to x2c-QZVPPall with added diffuse functions. Hf to Hg instead have cc-pwCVTZ-PP and cc-pwCVQZ-PP, with core potentials. The valence is correlated, with any shells just under it. It isn't extrapolated to a complete basis.", "plane_waves": "Four functionals that are used on metals' surfaces are shown for comparison, and enter no rate. They are PAW single points on the same structures and spins, with 10 Å or more between periodic images, and cutoffs centred on 510 or 570 eV. RPBE has no dispersion, and optB88-vdW is close kin to rev-vdW-DF2, so their agreement shows little.", "thermal_terms": "An ideal gas of rigid rotors with unscaled harmonic vibrations, in one conformer. The entropy of modes under about 100 cm⁻¹ is damped by Grimme's formula. All the methods share these terms, and the spin–orbit shift.", "charges_and_bond_orders": "Intrinsic charges come from the DFT code's own form of intrinsic atomic orbitals, and bond orders are Wiberg–Mayer indices in similar orbitals.", "rates": "A channel with a saddle has transition-state theory's rate, with no tunnelling. One without is a rough ceiling, as no path was calculated: the equilibrium constant, times the rate at which its products would rejoin at every collision of hard spheres 5 Å across. That ceiling and kT/h cap every channel. A barrier to rejoining, a change of spin or the need to line up can make the real rate lower by powers of ten. Each is then slowed to 100 Pa of N2 by Lindemann and Hinshelwood's formula, with strong collisions and harmonic states. They're forward rates alone, and an error of 10 kJ/mol changes one 8-fold at 300 °C. The shared entropies' error can be tenfold too, and isn't in the spread."}, "check_against_measurements": "On 30 measured transition metals' bond enthalpies (nearly all to F, Cl or methyl, and none of them to Zr or Hf), ωB97M-V is off by a mean of 18 kJ/mol (4.8%), and passes the marks that were set beforehand. Those had too few cases like this molecule's fastest channel to check it. Against 5 measured rates of silanes' and aluminium alkyls' eliminations at high pressure, the rates were off by a mean factor of 18.1 in ωB97M-V, 19.8 in PBE0-D3(BJ) and 86.0 in r²SCAN-D4. As free-energy barriers, in ωB97M-V, 8 differences between them of over 0.2 eV (0.68 on average) were 29% off, and 100% had the right sign. So ωB97M-V missed our pass mark (tenfold, with differences under 50% off and 85% right in sign). No transition metal's rate was checked, nor the slowing at low pressure.", "searched": {"starts_of_the_molecule": 20, "channels_ranked_by_the_learned_potential": 2, "saddles_sought": 0, "saddles_that_it_found": 0}, "doubts": ["Some of these results are doubtful; see the notes after them."], "channels": [{"reaction": "HfCl3 → HfCl2 + Cl", "how": "a ligand leaves the metal", "products_less_the_molecule": {"enthalpy_at_298_K_kJ_per_mol": {"ωB97M-V": 490.7, "PBE0-D3(BJ)": 507.9, "r²SCAN-D4": 524.2, "ωB97M(2)": 498.9, "CCSD(T)": 487.8}, "agreement": "They agree on its sign, and span 36 kJ/mol, or 7% of ωB97M-V's.", "the_same_in_plane_waves": {"rev-vdW-DF2": 502.2, "r²SCAN+rVV10": 523.9, "optB88-vdW": 499.8, "RPBE": 482.5}, "spin–orbit_shift_within_those_kJ_per_mol (self-consistent two-component PBE0's)": -10.2, "PBE0-D3(BJ)_entropy_at_298_K_and_1_bar_J_per_mol_K": 123}, "ceiling_on_the_forward_rate_at_300_°C": {"log10_per_s_in_100_Pa_of_N2": {"ωB97M-V": -30.4, "PBE0-D3(BJ)": -31.9, "r²SCAN-D4": -33.3, "ωB97M(2)": -31.1, "CCSD(T)": -30.2}, "in_ωB97M-V": {"at_high_pressure": {"log10_per_s": -28.3, "Arrhenius_energy_kJ_per_mol": 491, "log10_of_the_prefactor_per_s": 16.4}, "log10_of_the_share_of_10_Pa_of_this_reactant_that_this_step_alone_would_split_at_equilibrium": -17.1}}}], "these_channels_together": {"conditions": "10 Pa of the vapour in 100 Pa of N2. In ωB97M-V at 300 °C the fastest is HfCl3 → HfCl2 + Cl, which has only a ceiling. It's for single molecules, with no oligomer counted.", "fastest_of_them_at_300_°C": "the same in every method", "log10_of_the_ceiling_on_the_forward_rate_per_s": {"100 °C": {"ωB97M-V": -53.6, "PBE0-D3(BJ)": -56.0, "r²SCAN-D4": -58.2, "ωB97M(2)": -54.8, "CCSD(T)": -53.3}, "200 °C": {"ωB97M-V": -39.5, "PBE0-D3(BJ)": -41.4, "r²SCAN-D4": -43.1, "ωB97M(2)": -40.4, "CCSD(T)": -39.2}, "300 °C": {"ωB97M-V": -30.4, "PBE0-D3(BJ)": -31.9, "r²SCAN-D4": -33.3, "ωB97M(2)": -31.1, "CCSD(T)": -30.2}, "400 °C": {"ωB97M-V": -24.1, "PBE0-D3(BJ)": -25.3, "r²SCAN-D4": -26.5, "ωB97M(2)": -24.7, "CCSD(T)": -23.9}}, "spread_across_methods_in_powers_of_ten": {"100 °C": 4.9, "200 °C": 3.9, "300 °C": 3.2, "400 °C": 2.7}, "°C_at_which_the_ceiling_on_the_forward_rate_reaches_0.01_per_s": {"ωB97M-V": "over 800", "PBE0-D3(BJ)": "over 800", "r²SCAN-D4": "over 800", "ωB97M(2)": "over 800", "CCSD(T)": "over 800"}, "°C_at_which_HfCl3 → HfCl2 + Cl_alone_would_split_1%_of_10_Pa_of_its_reactant_at_equilibrium": {"ωB97M-V": "over 800", "PBE0-D3(BJ)": "over 800", "r²SCAN-D4": "over 800", "ωB97M(2)": "over 800", "CCSD(T)": "over 800"}}, "species": [{"species": "HfCl3", "spin_in_ωB97M-V": "doublet", "spins_relaxed_in_DFT": ["doublet"], "in_PBE0-D3(BJ)": {"ligands": [{"ligand": "Cl", "count": 3, "distances_Å": {"Hf–Cl": [2.307]}, "summed_bond_order": 1.06, "intrinsic_charge_e": -0.33}], "centre's_charge_e": {"intrinsic": 1.0, "Bader": 1.93}, "dipole_moment_D": 0.0, "highest_filled_level_eV": -6.13, "orbital_gap_eV": 3.63, "zero_point_energy_kJ_per_mol": 8.3, "entropy_at_298_K_J_per_mol_K": 347, "atoms_Å": "Hf 0.000 0.000 0.000; Cl 0.729 1.088 1.899; Cl -2.137 0.363 -0.790; Cl 1.407 -1.452 -1.110"}}, {"species": "HfCl2", "spin_in_ωB97M-V": "broken-symmetry singlet", "spins_relaxed_in_DFT": ["singlet", "triplet"], "other_low_spins'_electronic_energies_over_it_kJ_per_mol": {"triplet": {"ωB97M-V": 50.7, "PBE0-D3(BJ)": 24.9, "r²SCAN-D4": 16.6, "ωB97M(2)": 39.9}}, "in_PBE0-D3(BJ)": {"ligands": [{"ligand": "Cl", "count": 2, "distances_Å": {"Hf–Cl": [2.312]}, "summed_bond_order": 1.02, "intrinsic_charge_e": -0.36}], "centre's_charge_e": {"intrinsic": 0.71, "Bader": 1.37}, "atoms_Å": "Hf 0.000 0.000 0.000; Cl 1.962 0.936 0.786; Cl -1.424 -1.628 -0.815"}}, {"species": "Cl", "spin_in_ωB97M-V": "doublet"}], "relaxed_again_in_plane_waves": {"method": "From the same search, relaxed in rev-vdW-DF2 with the spin held, and with vibrations by finite differences. Its entropy is harmonic, at 1 bar, with softer modes raised to 50 cm⁻¹.", "species": [{"species": "HfCl3", "in_rev-vdW-DF2": {"spin": "doublet", "entropy_at_298_K_J_per_mol_K": 357, "wavenumbers_cm⁻¹_(imaginary_as_negative)": "50 84 85 361 383 383"}}]}, "notes_on_the_results": {"doubts": ["In ωB97M-V, HfCl2 is a mixture of spins (⟨S²⟩ is 0.19, against 0.00 for a pure singlet), and its energy isn't corrected for that."]}, "run_times": ["search over shapes, conformers and spins, with the learned potential OrbMol-v2, 2 runs (3 to 4 atoms): 18 to 20 s each on 4 vCPUs (AMD EPYC, Intel Xeon).", "rev-vdW-DF2 relaxations and vibrations in plane waves, in the DFT code (4 atoms): 1,176 s on 8 vCPUs (AMD EPYC).", "single points in four functionals in plane waves, in the DFT code, 5 runs (1 to 4 atoms): 84 to 2,029 s each on 8 vCPUs (AMD EPYC, Intel Xeon).", "PBE0-D3(BJ) relaxations and vibrations, in the DFT code, 3 runs (1 to 4 atoms): 5 to 3,539 s each on 4 vCPUs (AMD EPYC, Intel Xeon).", "single points in four functionals, with PBE0's charges and bond orders, in the DFT code, 4 runs (1 to 4 atoms): 4 to 644 s each on 4 vCPUs (AMD EPYC, Intel Xeon).", "survey of the ways to fall apart, with the learned potential OrbMol-v2 (4 atoms): 34 s on 4 vCPUs (Intel Xeon).", "PBE0 single points without and with spin–orbit coupling, in the DFT code, 3 runs (2 to 4 atoms): 3 to 116 s each on 4 vCPUs (AMD EPYC, Intel Xeon).", "CCSD(T) in a triple-zeta basis, and MP2 in a quadruple-zeta one, in the DFT code, 2 runs (3 to 4 atoms): 164 to 176 s each on 8 vCPUs (AMD EPYC, Intel Xeon).", "CCSD(T) in a triple-zeta basis, and MP2 in a quadruple-zeta one, in the DFT code (1 atoms): 3 s on 4 vCPUs (AMD EPYC)."]}